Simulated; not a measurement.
{"formula": "Y(TeO3)F", "space_group": "P2_1/m", "property": "orbital make-up of the electronic states", "method": {"name": "r²SCAN, with Löwdin's projections of the states", "program": "our DFT code", "known_error": "In our tests on 61 crystals, our DFT code and VASP agreed within 0.05 eV on a centre and 1 point on a share nine times in ten, but another choice of orbitals often changes a share by 10 to 60% of itself, and typically moves a centre by 0.1 eV, or by 0.3 for an early metal's d and 0.7 for a metal's p."}, "notes": ["Our DFT code projects the states on free atoms' orbitals, made orthogonal by Löwdin's method, and our own script averages over energy, so counts and shares are approximate.", "A shell's centre is the mean energy of the middle 80% of its filled states, over all its element's atoms, and its marks are the means around their 10% and 90% points. Its count includes its share of the bonds, so a formally empty shell has one too.", "What a shell has below the lowest energy that is counted, as in the 2s bands of N, O and F, is left out, so its count can be short.", "Energies are from the valence-band top, and states are counted down to −12 eV, or −17 for Te 5s. A shell may have gaps between its marks, so its centre is a mean and needn't be a level. Weight in a distant band can pull a mark far out, and the centre too.", "The shares of the highest filled and the lowest empty state are means over any states that are degenerate with them. Those within 0.3 eV can differ, since a flatter band nearby can outweigh that state.", "The rest of the states lies in shells that aren't named, such as most elements' outer s, or in no orbital, as between the atoms. Most metals' empty p shells aren't projected on, so their neighbours' counts and shares take in part of that weight.", "The d shell of Y is wide enough to take in part of the neighbours' states, so its weight in the filled states can be too high.", "These states are calculated without spin–orbit coupling, which would split Te 5p.", "The remaining notes are on the crystal's structure and ground state.", "The gap in r²SCAN is typically 20 to 30% too narrow, by our tests."], "values": {"filled_shells": {"Y 4d": {"electrons_per_atom": 1.1, "centre_eV": -3.32, "lower_mark_eV": -5.1, "upper_mark_eV": -1.3}, "Te 5s": {"electrons_per_atom": 1.3, "centre_eV": -7.83, "lower_mark_eV": -9.3, "upper_mark_eV": -0.8}, "Te 5p": {"electrons_per_atom": 1.9, "centre_eV": -3.88, "lower_mark_eV": -4.9, "upper_mark_eV": -1.2}, "O 2p": {"electrons_per_atom": 5.0, "centre_eV": -2.25, "lower_mark_eV": -5.0, "upper_mark_eV": -0.7}, "F 2p": {"electrons_per_atom": 5.6, "centre_eV": -3.51, "lower_mark_eV": -4.5, "upper_mark_eV": -3.0}}, "shares_within_0.3_eV_of_the_valence_band_top_percent": {"O 2p": 73, "Te 5s": 12, "Te 5p": 10, "Y 4d": 2, "F 2p": 1, "the rest": 3}, "shares_within_0.3_eV_of_the_conduction_band_bottom_percent": {"Te 5p": 58, "O 2p": 22, "Y 4d": 3, "the rest": 17}, "shares_of_the_highest_filled_state_percent": {"O 2p": 75, "Te 5s": 11, "Te 5p": 10, "Y 4d": 1, "F 2p": 1, "the rest": 3}, "shares_of_the_lowest_empty_state_percent": {"Te 5p": 60, "O 2p": 21, "Y 4d": 2, "the rest": 17}}, "structure": {"cell": {"a": 4.41, "b": 7.089, "c": 6.786, "beta": 93.32}, "sites": [["Y", "2e", 0.0398, 0.25, 0.1215], ["Te", "2e", 0.79, 0.25, 0.6444], ["O", "2e", 0.0749, 0.25, 0.4563], ["O", "4f", 0.0482, 0.5681, 0.1777], ["F", "2e", 0.5379, 0.25, 0.126]], "relaxed_in": "r²SCAN", "starting_structure": "a calculated one, made by putting other elements into a structure from the Materials Project or the Crystallography Open Database and relaxing it with the learned potential PET-OMat"}, "ground_state": {"method": "r²SCAN", "program": "our DFT code", "energy_above_hull_meV_per_atom": 26, "magnetic_order": "none"}, "run_times": {"this_property": ["Our DFT code, r²SCAN single point with density of states (12 atoms, 96 k-points, 832-point k-mesh for the density of states): 17 s on 16 vCPUs (AMD EPYC)."]}}